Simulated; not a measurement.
{"property": "charge levels of a point defect", "host": "Hf₀.₅Zr₀.₅O₂ in hafnia's polar orthorhombic form, with Hf and Zr in alternate (001) planes", "formula": "HfZrO4", "space_group": "Pc", "defect": "Al on a site of Hf", "symbol": "Al_Hf", "method": "The defects' values and the gaps are calculated by DFT, and not measured. The main ones are the hybrid HSE06's, with PBE0's and r²SCAN's beside them where those were obtained. The program is the DFT code, a plane-wave PAW code, at 420 eV, with one mean-value k-point in each supercell. In every functional the cell is held at r²SCAN's lattice, and the host's sites and the distances between them are r²SCAN's. At each charge r²SCAN relaxed many starts in the small cell (sites, bonds made or broken, spins and random moves), and the best of those in the main cell. HSE06 then relaxed the best few at the charges that might be stable, with further starts where a carrier might settle on one atom. PBE0, whose gap is wider, relaxed HSE06's lowest states again. Charged cells have Kumagai and Oba's correction (Phys. Rev. B 89, 195205), by our own code, with the static permittivity. Band edges are the perfect crystal's in the same functional, a hybrid's from a coarse mesh plus r²SCAN's change to a fine one, and they aren't shifted to the measured gap. As a check of the size, r²SCAN's lowest structures were relaxed again in the large cell. There is no spin–orbit coupling, dispersion term or vibrational energy. Each run's spin is collinear and fixed. Open shells with no net spin were tried only on dangling bonds in a covalent crystal, or where some moments had turned over by themselves. Holes on separate anions were mostly tried only with parallel spins, so their net spin is undecided.", "known_error": "Against 60 measured levels of pairs, most of them in Si and none a deep one in an oxide, this method's HSE06 missed by 0.09 eV on average and by at most 0.42, so close levels or spins may be in the wrong order, and 14 of the 60 came out metastable or at or beyond a band's edge. Against 18 measured binding energies HSE06 missed by 0.21 eV on average and by at most 0.74, nearly always binding too strongly. Other functionals' values weren't checked against measurements. Levels in wide-gap oxides and nitrides are probably less sure, since they move with the share of exact exchange. The large cell moved about 95% of r²SCAN's levels and bindings by 0.09 eV or less, though it tends to move a layered host's further. Searching 61 defects again, with three times the random moves, found a lower state in HSE06 for 5 of them, by 0.2 to 0.5 eV, and at 7 of 183 stable charges.", "definitions": "Each charge has the lowest sites, shape and spin that were found for it, so a level may join states on unlike sites. Levels are thermodynamic. Stable charges, structures and unlabelled values are HSE06's. A level at or just beyond an edge is of a localised state, and may lie inside the real gap, above all where HSE06's is too narrow. Another functional's values are for the same charges, from its own valence band, and may lie outside its own gap. They're left out where no such state was obtained in it, or its lowest isn't counted. A state isn't counted if a carrier has over 30% of its weight spread on the far half of the atoms, so shallow, hydrogen-like levels are missing, and such a donor or acceptor shows as charged across the gap. Nor is one in which the host breaks down at an extreme charge, by joining its anions with more holes than the parts bring or by further atoms leaving their sites, though most that have a milder charge's shape do count, as do most pairs with v_O at +2. Such states weren't searched in full. A state's energy is its cell's less the perfect cell's, with its electrons exchanged at the valence band's top and no reservoir for its atoms. Its nearest atoms are in Å from its middle. An atom's moment is the spin in its share of the cell, which can be a neighbour's dangling bond's. A small v is a vacancy.", "notes_with_values_in_HSE06_unless_they_name_another_method": ["At charges of +5 and above the search is much less sure in this polar host. In HSE06, like defects in polar HfO₂ and Hf₀.₅Zr₀.₅O₂ differed there by up to 2 eV.", "Some of these results are doubtful; see the notes after them."], "band_gap_eV": {"HSE06": 5.58, "PBE0": 6.35, "r2SCAN": 4.47}, "stable_charges_in_HSE06": [1, 0, -1], "charge_transition_levels": [{"transition": "(+1/0)", "above_valence_band_eV": {"HSE06": 0.5, "PBE0": 0.89, "r2SCAN": -0.1}, "below_conduction_band_in_HSE06_eV": 5.08}, {"transition": "(0/-1)", "above_valence_band_eV": {"HSE06": 1.04, "PBE0": 1.42, "r2SCAN": 0.38, "r2SCAN_in_the_large_cell": 0.37}, "below_conduction_band_in_HSE06_eV": 4.54}], "states": [{"method": "HSE06", "charge": 1, "stable_for_fermi_levels_eV": [0.0, 0.5], "net_spin_μB": 2, "structure": "One Al lies 0.35 Å from a 7-fold site of Hf, with 5 O at 1.84 to 1.94 Å. Its largest moments, in μB, are 0.90 on O, 0.61 on O and 0.34 on O.", "energy_eV": {"HSE06": 15188.619}, "of_which_Kumagai_Oba_correction_eV": -0.176, "nearest_atoms": ["Al 0.00 0.00 0.00", "O -1.39 0.80 0.90", "O 0.47 -1.23 1.34", "O 1.16 1.14 1.01", "O 0.84 0.97 -1.44", "O -0.77 -1.51 -0.95", "O 1.99 -1.27 -1.06", "O -1.82 0.91 -1.63", "O 4.19 -1.82 -1.02"], "next_state_found": {"method": "HSE06", "higher_by_eV": {"HSE06": 0.03}, "net_spin_μB": 2, "structure": "One Al lies 0.34 Å from a 7-fold site of Hf, with 6 O at 1.91 to 2.00 Å. Its largest moments, in μB, are 0.83 on O and 0.79 on O."}}, {"method": "HSE06", "charge": 0, "stable_for_fermi_levels_eV": [0.5, 1.04], "net_spin_μB": 1, "structure": "One Al lies 0.34 Å from a 7-fold site of Hf, with 6 O at 1.91 to 2.00 Å. Its largest moments, in μB, are 0.82 on O and 0.10 on O.", "energy_eV": {"HSE06": 15189.124}, "of_which_Kumagai_Oba_correction_eV": 0, "nearest_atoms": ["Al 0.00 0.00 0.00", "O 0.29 -1.05 1.57", "O 1.06 1.26 1.04", "O -1.49 0.92 0.88", "O -1.03 -1.41 -0.91", "O 1.40 -1.07 -0.89", "O 0.69 1.23 -1.41", "O -2.01 1.12 -1.65"]}, {"method": "HSE06", "charge": -1, "stable_for_fermi_levels_eV": [1.04, 5.58], "net_spin_μB": 0, "structure": "One Al lies on a 7-fold site of Hf, with 6 O at 1.89 to 2.12 Å.", "energy_eV": {"HSE06": 15190.163}, "of_which_Kumagai_Oba_correction_eV": 0.299, "nearest_atoms": ["Al 0.00 0.00 0.00", "O 0.37 -0.90 1.62", "O -1.03 -1.39 -0.83", "O 1.54 -0.90 -0.83", "O -1.44 1.06 0.95", "O 0.74 1.36 -1.35", "O 1.11 1.42 1.11", "O -1.95 1.32 -1.58"]}], "search": {"charges_tried": [-7, -6, -5, -4, -3, -2, -1, 0, 1, 2], "r2SCAN_relaxations_in_the_small_cell": 587, "r2SCAN_relaxations_in_the_main_cell": 56, "HSE06_relaxations": 32}, "host_crystal": {"lattice": "relaxed in r²SCAN", "primitive_cell_Å": ["0.0000 5.0513 0.0000", "-0.0078 0.0000 5.0786", "5.2656 0.0000 -0.0080"], "atoms_Å": ["Hf 0.1747 1.1744 0.0010", "Zr 5.1052 3.8692 2.5347", "Zr 2.4724 1.1821 2.5387", "Hf 2.8075 3.8769 -0.0031", "O 0.6838 2.1651 1.8207", "O 4.5383 2.8609 4.3656", "O 1.9054 2.1904 4.3696", "O 3.3166 2.8862 1.8166", "O 1.2180 4.8622 3.8199", "O 4.0558 0.1906 1.2611", "O 1.4230 4.8608 1.2651", "O 3.8508 0.1891 3.8159"], "static_permittivity_in_r2SCAN_xx_yy_zz": [20.5, 25.8, 24.5], "supercells": {"small": {"atoms": 96, "nearest_image_Å": 10.5}, "main": {"atoms": 144, "nearest_image_Å": 12.5, "matrix": [[-2, 1, -1], [1, -2, -1], [-1, -2, 1]], "k_point": [0.188, 0.187, -0.25]}, "large": {"atoms": 312, "nearest_image_Å": 16}}}, "notes_on_the_results": {"notes_with_values_in_HSE06_unless_they_name_another_method": ["As the cell gives it, Al_Hf would also take the charge -5 within 0.5 eV of the conduction band. That isn't counted, as those electrons may be the host's own, and so may those of any level as near to that band.", "Al_Hf(+1) has a state in which atoms of the host have joined or left their sites to take the further holes, which isn't counted. It would lie under the less positive charges for a Fermi level below 1.34 eV. The state that is given lies 1.14 eV above it.", "Al_Hf(+2) has a state in which atoms of the host have joined or left their sites to take the further holes, which isn't counted. It would lie under the less positive charges for a Fermi level below 1.16 eV.", "In HSE06 the host traps a hole by itself, 0.34 eV from the band's edge, so a further one that a defect holds no more than 0.05 eV deeper isn't counted."]}, "run_times": ["search of many r²SCAN relaxations, four at a time, in the small cell, 10 runs (96 atoms): 1,518 to 3,606 s each on 16 vCPUs (AMD EPYC).", "r²SCAN relaxation, in the main cell, 57 runs: 75 to 619 s each on 8 vCPUs (AMD EPYC).", "HSE06 band edges, in the primitive cell (12 atoms): 27 s on 32 vCPUs (AMD EPYC).", "r²SCAN band edges, in the primitive cell, 2 runs (12 atoms): 9 to 48 s each on 32 vCPUs (AMD EPYC).", "HSE06 relaxation, in the main cell, 33 runs: 7 to 33 s each on one H100.", "r²SCAN relaxation, in the large cell: 78 s on 32 vCPUs (AMD EPYC).", "r²SCAN relaxation, in the large cell, 9 runs: 7 to 26 s each on one H100.", "PBE0 relaxation, in the main cell, 11 runs: 6 to 15 s each on one H100.", "PBE0 band edges, in the primitive cell (12 atoms): 24 s on 32 vCPUs (AMD EPYC)."]}